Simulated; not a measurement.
{"formula": "FrLiCm2O4", "space_group": "Cmcm", "property": "refractive index and optical absorption", "method": {"name": "r²SCAN by independent particles, moved to HSE06's gap, without excitons, local fields, phonons or spin–orbit coupling", "program": "dft", "known_error": "We have no test on magnets, and in our tests on 54 other crystals with direct gaps over 1.2 eV, it missed the refractive index measured below the gap by 3% on average."}, "notes": ["Spin–orbit coupling, which is left out, narrows the band gap by an estimated 0.42 eV, and may move the onsets by as much.", "The onsets share the error of HSE06's gap. We have no test on such magnets, and in our tests on four magnetic dioxides of actinides HSE06 missed the measured gap by 0.3 eV on average.", "The remaining notes are on the crystal's structure and ground state.", "Nearly all the compounds of Cm and Fr from which the hull is built are copies of like elements' compounds, so a missing competing phase is likelier than usual.", "The gap in r²SCAN is typically 20 to 30% too narrow, by our tests.", "With spin–orbit coupling a gap in r²SCAN is usually too narrow, so it needn't be nearer the real one than the gap without.", "r²SCAN can choose the wrong magnetic order, or give one to a crystal that really has none."], "caution": "Some of these results are doubtful; see the notes after them.", "structure": {"cell": {"a": 3.631, "b": 12.376, "c": 11.932}, "sites": [["Fr", "4c", 0, 0.0977, 0.25], ["Li", "4c", 0, 0.8157, 0.25], ["Cm", "8f", 0, 0.366, 0.0567], ["O", "4a", 0, 0, 0], ["O", "4c", 0, 0.3844, 0.25], ["O", "8f", 0, 0.2441, 0.5968]], "relaxed_in": "r²SCAN", "starting_structure": "a guess, made by putting other elements into another crystal's structure, with its cell estimated from like compounds, by learned potentials and a fit to DFT's volumes"}, "values": {"refractive_index_at_long_wavelengths": 2.04, "electronic_permittivity": 4.15, "refractive_index_at_589_nm": 2.09, "refractive_index_at_589_nm_by_polarisation": {"along a": 2.12, "along b": 2.06, "along c": 2.08}, "birefringence_at_long_wavelengths": 0.048, "birefringence_at_589_nm": 0.055, "abbe_number": 29, "onset_of_direct_absorption_at_1_per_μm_eV": 4.14, "onset_above_band_gap_eV": 0.14, "onset_of_direct_absorption_at_10_per_μm_eV": 4.61, "direct_absorption_at_589_nm_per_μm": 0, "efficiency_of_an_ideal_solar_cell_0.5_μm_thick_by_direct_absorption_percent": 0.0}, "ground_state": {"method": "r²SCAN", "program": "dft", "energy_above_hull_meV_per_atom": 0, "magnetic_order": "antiferromagnetic"}, "notes_on_the_results": {"notes": ["Every transition is moved up by 1.13 eV, which makes the least direct gap 4.02 eV, as in HSE06. That is also its band gap, to within 0.02 eV.", "The transition across r²SCAN's least direct gap is forbidden or nearly so: its Kane energy 2|p|²/m is under 0.01 eV. The first transition at that point whose mean Kane energy is 1 eV or more lies 2.09 eV higher.", "Some polarisation reaches 1 per μm at 4.10 eV, and at 4.24 eV all of them do, a spread of 0.14 eV. By axis, it is first reached at 4.22 eV along a, 4.11 eV along b and 4.14 eV along c.", "Up to 11 eV, the mean ε₂, smoothed by 0.1 eV, has a peak of 4.2 at 9.0 eV.", "In a magnet one shift for all transitions is crude, and those within an ion's own shell, which colour many such crystals, are missing. Its magnetic order, with its orbitals, has less symmetry than the given structure, and so adds to any difference between polarisations. Domains, or warmth, would average that part out. If p, d or f levels of Cm form a band edge, spin–orbit coupling mixes them, which can brighten a weak or forbidden transition, though not one that parity forbids, and can shrink the spread between polarisations. r²SCAN misplaces the f levels of Cm, so the transitions from or to them are unreliable.", "The order of its spins splits polarisations that the given structure makes alike, so the spread of the onsets is unsure, and the birefringence may owe something to that order.", "The remaining notes are on the crystal's structure and ground state.", "The ground state's band edges weren't searched for again with spin–orbit coupling, so its gap with that may be too wide."]}, "run_times": {"this_property": ["HSE06 single point with band energies (32 atoms, 8 k-points, bands at 2 k-points, spin-polarised): 8.6 min on 32 vCPUs (Intel Xeon).", "r²SCAN single point with independent-particle optics, 2 runs (32 atoms, 96 k-points, spin-polarised): 1.9 min (1 k-point for the optics, 150 empty bands) and 97 min (204 empty bands, k·p interpolation between the k-points) on 16 vCPUs (Intel Xeon).", "Together these used 31 vCPU-hours."]}}